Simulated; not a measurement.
{"formula": "RbCoSeCl6", "space_group": "P1", "property": "magnetic ground state among collinear orders", "method": {"name": "r²SCAN+U+rVV10 (U = 2.3 eV on Co)", "program": "dft", "known_error": "On oxides and halides with a U in our tests, it told rightly whether a magnet has a net moment or is an antiferromagnet in 158 of 184, missed measured ordered moments by 0.3 μB on average, and gave an order to 10 of 11 that really have none. Its competing phases and elements may have used any of our builds. Put on one zero, their energies agreed within 0.13 meV per atom in nine of ten, but about one magnetic run in fifty ended in another state."}, "notes": ["The moments are spins alone, and a site's is that within a sphere whose radius is about 0.4 of its atom's shortest bond.", "A label such as Cl1 counts that element's sites, in the structure's order.", "In our tests on five chlorides and bromides, the gap in r²SCAN with a U was up to 1.5 eV too narrow."], "caution": "Some of these results are doubtful; see the notes after them.", "values": {"magnetic_order": "antiferromagnetic", "kind_of_order_is_decided_in_this_method": true, "net_moment_μB_per_formula_unit": 0.0, "site_moments_μB": {"Co": [2.58, -2.58], "Se": [0.3, -0.3], "Cl1": [0.05, -0.05], "Cl2": [0.04, -0.04], "Cl3": [0.13, -0.13], "Cl4": [0.13, -0.13], "Cl5": [0.05, -0.05], "Cl6": [0.04, -0.04]}, "list_of_orders": [{"order": "the ground state's order (spins opposed in all of the Co–Co pairs at 5.97 Å, all at 6.53 Å and all at 7.07 Å)", "energy_meV_per_magnetic_atom": -11.8}, {"order": "spins opposed in all of the Co–Co pairs at 5.97 Å, none at 6.53 Å and all at 7.07 Å", "energy_meV_per_magnetic_atom": -9.9}, {"order": "spins opposed in all of the Co–Co pairs at 5.97 Å, none at 6.53 Å and none at 7.07 Å", "energy_meV_per_magnetic_atom": -7.2}, {"order": "spins opposed in all of the Co–Co pairs at 5.97 Å, all at 6.53 Å and none at 7.07 Å", "energy_meV_per_magnetic_atom": -5.2}, {"order": "parallel spins", "energy_meV_per_magnetic_atom": 0}]}, "structure": {"cell": {"a": 5.973, "b": 6.526, "c": 7.072, "alpha": 99.84, "beta": 69.51, "gamma": 87.29}, "sites": [["Rb", "1a", 0, 0, 0], ["Co", "1a", 0.5053, 0.5932, 0.1805], ["Se", "1a", 0.9717, 0.4618, 0.532], ["Cl", "1a", 0.156, 0.3785, 0.7323], ["Cl", "1a", 0.229, 0.7874, 0.4823], ["Cl", "1a", 0.5539, 0.7366, -0.0979], ["Cl", "1a", 0.4176, 0.2605, 0.1391], ["Cl", "1a", 0.7673, 0.1876, 0.5302], ["Cl", "1a", 0.8594, 0.5999, 0.2335]], "relaxed_in": "r²SCAN+U+rVV10 (U = 2.3 eV on Co)", "starting_structure": "a calculated one from the Alexandria database"}, "ground_state": {"method": "r²SCAN+U+rVV10", "program": "dft", "energy_above_hull_meV_per_atom": 110}, "notes_on_the_results": {"notes": ["By their coarse meshes of k-points, the list's energies can be several meV off.", "The crystal's relaxation moved far from the starting structure.", "Spins are opposed in all of the Co–Co pairs at 5.97 Å and in all at 6.53 Å. The spins form alternating (1 −1 1) layers, 4.2 Å apart.", "This is the lowest state found from 13 collinear starts. The list's distances and energies, per Co, are from rougher runs with fewer k-points, on the structure relaxed from parallel spins. With the full k-points, and relaxed only where that promised a gain, this state lies 11.8 meV per Co below parallel spins. Relaxing this order promised next to no gain, so its structure is the one to which the parallel start relaxed. The list leaves out further states, from −2.0 up.", "The electrons with a U may settle in several states, and this is the lowest that a search found in this cell."]}}